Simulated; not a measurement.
{"formula": "Zr15N16", "space_group": "P-1", "property": "band gap", "method": {"name": "HSE06, without phonons or spin–orbit coupling", "program": "dft", "known_error": "In our tests HSE06 closed several narrow gaps, of up to 0.3 eV, and an optical one of 0.75 eV. A zero can also be false where the real crystal has a lower symmetry."}, "notes": ["The calculation keeps the crystal's symmetry, so it could miss a gap that needs orbitals or charges to order, or atoms to pair."], "structure": {"cell": {"a": 5.609, "b": 8.552, "c": 8.55, "alpha": 106.55, "beta": 90.06, "gamma": 102.64}, "sites": [["Zr", "1a", 0, 0, 0], ["Zr", "2i", 0.0596, 0.6796, 0.122], ["Zr", "2i", 0.1445, 0.3766, 0.2452], ["Zr", "2i", 0.1895, 0.0607, 0.3733], ["Zr", "2i", 0.2452, 0.7509, 0.5065], ["Zr", "2i", 0.3139, 0.4386, 0.6327], ["Zr", "2i", 0.3789, 0.1357, 0.7564], ["Zr", "2i", 0.4301, 0.8052, 0.8784], ["N", "1f", 0.5, 0, 0.5], ["N", "1g", 0, 0.5, 0.5], ["N", "2i", 0.0616, 0.1882, 0.6254], ["N", "2i", 0.122, 0.8764, 0.7537], ["N", "2i", 0.1725, 0.5649, 0.8702], ["N", "2i", 0.2439, 0.2438, 0], ["N", "2i", 0.3108, 0.9371, 0.1246], ["N", "2i", 0.3686, 0.6297, 0.2597], ["N", "2i", 0.4425, 0.3121, 0.3764]], "relaxed_in": "r²SCAN", "starting_structure": "a calculated one from the Open Quantum Materials Database"}, "values": {"band_gap_eV": 0.0}, "ground_state": {"method": "r²SCAN", "program": "dft", "energy_above_hull_meV_per_atom": 10, "band_gap_eV": 0.0, "magnetic_order": "none"}, "run_times": {"this_property": ["HSE06 single point with band energies (31 atoms, 48 k-points, bands at 15 k-points): 91 s on 32 vCPUs (AMD EPYC)."]}}